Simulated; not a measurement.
{"formula": "Ho4PdGa12", "space_group": "Im-3m", "property": "relaxed structure and formation energy", "method": {"name": "r²SCAN", "program": "our DFT code", "known_error": "On compounds of trivalent lanthanides with 4f in the core in our tests, it missed measured volumes by 1.5% and five formation enthalpies by 0.1 eV per atom on average. Its competing phases and elements may have used one too. Put on one zero, their energies agreed within 0.13 meV per atom in nine of ten, but about one magnetic run in fifty ended in another state."}, "notes": ["A learned potential took the relaxation's first steps, and DFT finished it. No distortion of lower symmetry was looked for, except any that an order of spins or orbitals brings, so the crystal may be unstable against one.", "The hull is built from a list of measured and predicted phases of these elements, in the same method. Most of those were relaxed by a learned potential and then loosely by DFT, which in a few left the potential's cell as it was.", "The states at the Fermi level are averaged over about 0.1 eV.", "A label such as Ga1 counts that element's sites, in the structure's order.", "Our list of phases has no other structure of this formula, so none was compared.", "Ho is calculated as trivalent, with its 4f electrons held in the core, so their moment and levels are left out. Its PAW file is pslibrary's, regenerated with an added f projector that was set by agreement with VASP.", "Holding 4f in the core leaves false steps in formation energy from one lanthanide to the next. The energy above the hull mostly cancels these steps. A frozen 4f shell overstates the lanthanides' contraction. In our r²SCAN tests against measured cells, insulators' volumes were typically 2% too large with Pr or Nd and 1 to 2% too small with Dy to Tm, against 0.5% too large with Y, La or Lu."], "values": {"formation_energy_eV_per_atom": -0.647, "energy_above_hull_meV_per_atom": 0, "band_gap_eV": 0.0, "states_at_fermi_level_per_eV_per_atom": 0.18, "unenhanced_sommerfeld_coefficient_mJ_per_K2_per_mol_of_atoms": 0.42, "density_g_per_cm3": 8.57, "volume_Å3_per_atom": 18.26, "magnetic_order_without_4f_moments": "none", "dimensions_of_bonding": 3, "is_polar": false, "nearest_neighbours_Å": {"Pd–Ga": 2.54, "Ga–Ga": 2.75, "Ho–Ga": 3.02}, "neighbours": {"Ho": "12 Ga (6 at 3.02 and 6 at 3.04 Å) [cuboctahedron]", "Pd": "6 Ga at 2.54 Å [octahedron]", "Ga1": "8 Ga (4 at 2.75 and 4 at 3.02 Å) and 4 Ho at 3.02 Å [cuboctahedron]", "Ga2": "1 Pd at 2.54 Å, 4 Ga at 2.75 Å and 4 Ho at 3.04 Å"}, "shortest_distances_of_other_pairs_Å": {"Ho–Pd": 3.69}, "lowest_mixture_of_other_formulas": [{"formula": "Ho4Pd3Ga16", "space_group": "P4/mmm", "share_of_atoms": 0.451, "formation_energy_eV_per_atom": -0.609, "structure_is_from": "Alexandria"}, {"formula": "HoGa3", "space_group": "P6_3/mmc", "share_of_atoms": 0.314, "formation_energy_eV_per_atom": -0.575, "structure_is_from": "the Materials Project"}, {"formula": "HoGa2", "space_group": "P6/mmm", "share_of_atoms": 0.235, "formation_energy_eV_per_atom": -0.751, "structure_is_from": "the Materials Project"}], "energy_above_that_mixture_meV_per_atom": -15}, "structure": {"cell": {"a": 8.531}, "sites": [["Ho", "8c", 0.25, 0.25, 0.25], ["Pd", "2a", 0, 0, 0], ["Ga", "12d", 0.25, 0, 0.5], ["Ga", "12e", 0.2974, 0, 0]], "relaxed_in": "r²SCAN", "before_relaxation": {"source": "a calculated one from the Materials Project", "space_group": "Im-3m", "cell": {"a": 8.53}, "sites": [["Ho", "8c", 0.25, 0.25, 0.25], ["Pd", "2a", 0, 0, 0], ["Ga", "12d", 0.25, 0, 0.5], ["Ga", "12e", 0.2974, 0, 0]]}}, "notes_on_the_results": {"notes": ["The formation energy is relative to hcp Ho (taken without spin, though weak 5d moments would lower it by about 20 meV per atom), fcc Pd (ferromagnetic in r²SCAN, unlike the real metal; the moments lower it by about 10 meV per atom) and α-Ga.", "The relaxed crystal is itself among the listed phases, one from the Materials Project, and the Materials Project or the COD lists a sample in its space group.", "No moments survive from a start with parallel spins."]}, "run_times": {"relaxation_and_ground_state": ["The learned potential PET-OMat, first guess at the structure, which DFT may not use (17 atoms): 11 s on 4 vCPUs (AMD EPYC).", "Our DFT code, r²SCAN single point, 4 runs (17 atoms): from 10 s (5×5×5 k-mesh, light settings) to 16 s (7×7×7 k-mesh) on 4 vCPUs (AMD EPYC), summing to 54 s.", "Our DFT code, r²SCAN relaxation (17 atoms, 5×5×5 k-mesh, 5 steps): 8 s on 16 vCPUs (AMD EPYC).", "Our DFT code, r²SCAN single point with band energies (17 atoms, 6×6×6 k-mesh, bands at 47 k-points): 13 s on 16 vCPUs (AMD EPYC).", "Together these used 9.9 vCPU-minutes."]}}